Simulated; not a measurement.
{"formula": "Cu3GeO4", "space_group": "Pmn2_1", "property": "lattice thermal conductivity", "of": {"temperature_K": 600}, "method": {"name": "the phonons' Boltzmann equation with three-phonon, four-phonon and isotope scattering but none by electrons or spins, and wave-like tunnelling between branches, on forces from r²SCAN", "program": "The DFT code, phono3py 4.13 and FourPhonon 1.3, with our own scripts for the force constants", "known_error": "In our tests near 300 K, some in PBEsol, crystals that were too anharmonic for this method or had imaginary modes came out at 0.3 to 4 times the measured value."}, "notes": ["The crystal is taken as perfectly ordered, and any mixing of its elements on one kind of site, as in a solid solution, would usually lower the conductivity, and greatly if their masses differ widely.", "An element's sites are numbered in the order in which the structure lists them.", "The supercells' electrons are smeared by 0.2 eV, which weakens any anomaly that comes from the Fermi surface.", "Wavevectors q are in the reciprocal axes of the conventional cell.", "The remaining notes are on the crystal's structure and ground state.", "r²SCAN binds monovalent Cu in oxides too weakly against divalent Cu and the metal, by about 0.1 eV for each Cu atom in our test against measurement. So it makes Cu₂O unstable against CuO and Cu, though the real one is stable.", "Without a U, r²SCAN can turn an insulating oxide or halide with moments into a metal.", "r²SCAN can give a metal moments that are too large, or that the real one lacks, and can choose the wrong order."], "caution": "Some of these results are doubtful; see the notes after them.", "structure": {"cell": {"a": 6.423, "b": 5.471, "c": 5.244}, "sites": [["Cu", "2a", 0, 0.2342, 0], ["Cu", "4b", 0.2159, 0.6329, 0.0065], ["Ge", "2a", 0, 0.8781, 0.4553], ["O", "2a", 0, 0.1817, 0.5607], ["O", "2a", 0, 0.8695, 0.113], ["O", "4b", 0.2136, 0.709, 0.5709]], "relaxed_in": "r²SCAN", "starting_structure": "a calculated one from the Alexandria database"}, "values": {"conductivity_W_per_m_K": null}, "ground_state": {"method": "r²SCAN", "program": "dft", "energy_above_hull_meV_per_atom": 117, "magnetic_order": "ferromagnetic", "kind_of_order_is_decided_in_this_method": false}, "notes_on_the_results": {"notes": ["The conductivity isn't settled, since in displacements as large as thermal motion's at 600 K the cubic forces are 32.0% of the harmonic ones, and we trust force constants of the lattice at rest only up to 30%. The fitted force constants give no imaginary phonon.", "Its phonons' widths are on average 19.2% of their frequencies, counting none as over 100%, where we trust this perturbation theory only up to 8%. Without four-phonon scattering, whose calculated rates are unsure once they are so high, the mean width would be 12.3%. The solution itself came to 0.86 W/(m K), as a mean over directions. That and the figures below may be far off, and count as no values. In our tests, crystals that were too anharmonic mostly came out at 0.4 to 0.9 times their measured conductivities, but CuI at 4 times. The force constants were fitted to the forces in 86 randomly displaced supercells, without the long-range forces of Born charges, which need a gap.", "By direction, the solution came to 1.18 W/(m K) along a, 0.95 along b and 0.45 along c.", "The forces are those of the ferromagnetic state that was calculated, at 0 K. Heat that the spins carry is left out, and so is their scattering of phonons. That scattering would lower the lattice's part, above all where the spins are disordered. In r²SCAN the crystal has no gap, or one of under 0.1 eV. Heat that electrons carry, which is most of a good metal's, is left out, and so is their scattering of phonons. In our test, InAs, InSb and black phosphorus, whose calculated gaps are under 0.1 eV, came within 13% of their measured conductivities. Cu, TiC and θ-TaN came within 15% of the lattice's part in published calculations that have that scattering, but W was 4 times as high. Al was about 2 to 3.5 times as high as published even without it. TiN, HfN, TaC and NbC, which were checked for their high values, were 4 to 9 times as high as published lattice parts.", "The heat capacity is 3.38 MJ/(m³ K). In displacements as large as classical thermal motion's, the cubic forces are 32% of the harmonic ones. The strongest bonds set that figure, which says little of a loosely held atom. Over all the modes, most of which carry little heat, the phonons' widths are on average 19.2% of their frequencies, and would be 12.3% without four-phonon scattering. Four-phonon collisions make 31% of the scattering of those that carry the heat.", "Half of the heat is carried by phonons below 51 cm⁻¹, and nine tenths below 152, in a spectrum that reaches 761 and whose widest gap runs from 482 to 618. Half is carried by free paths of over 1.7 nm, in modes that hold 0.96% of the heat capacity. Half is carried by phonons that are faster than 2.3 km/s, and half by those that live longer than 0.78 ps. These medians follow whichever modes still carry the heat, so more scattering can raise them. Those figures are of the mean over directions. In the worst one, half of the heat is carried by modes that hold 0.35% of the heat capacity, and the carriers' velocities have a median component that way of 1.7 km/s, and their lifetimes a median of 0.75 ps. In the best, those are 0.91%, 1.7 km/s and 0.55 ps.", "By frequency, in steps of 50 cm⁻¹ from zero, the shares of the heat are 46, 28, 16, 4, 1, 0 and 2%, with 4% above 350. By branch, counted from the lowest at each wavevector, the first 6 carry 22, 26, 16, 2, 2 and 1%, and the other 42 together 31%.", "These are the 8 modes with the largest shares of the heat on this mesh of 441 wavevectors, each with its number of equivalent wavevectors, its frequency, speed and lifetime, and their joint share: branch 2 at q = (1/7, 1/7, 0), ×4, 35 cm⁻¹, 2.9 km/s, 6.2 ps, 5.2%; branch 2 at q = (1/7, 1/7, 1/9), ×8, 36 cm⁻¹, 2.8 km/s, 3.0 ps, 4.0%; branch 3 at q = (1/7, 0, 0), ×2, 47 cm⁻¹, 5.7 km/s, 2.1 ps, 3.6%; branch 3 at q = (0, 1/7, 0), ×2, 51 cm⁻¹, 5.6 km/s, 1.6 ps, 3.4%; branch 3 at q = (1/7, 0, 1/9), ×4, 50 cm⁻¹, 5.2 km/s, 1.1 ps, 2.6%; branch 3 at q = (0, 1/7, 1/9), ×4, 51 cm⁻¹, 4.8 km/s, 1.1 ps, 2.5%; branch 1 at q = (1/7, 0, 1/9), ×4, 23 cm⁻¹, 2.8 km/s, 2.5 ps, 1.9%; branch 2 at q = (1/7, 0, 0), ×2, 22 cm⁻¹, 3.0 km/s, 3.9 ps, 1.9%. The modes nearest Γ also stand for the longer waves that the mesh misses, so their shares, and those of the lowest frequencies, depend on the mesh. The four-phonon rates are sampled at random, so the lifetime and share of a mode that is scattered mostly that way can be far off.", "It would be 20% higher without four-phonon scattering, the same with one isotope of each element, and the same by relaxation times, which treat every collision as resisting the flow. Tunnelling between modes gives 61% of it, or 0.53 W/(m K), which is left out of the shares of the heat above. Our own correction for the longest sound waves, which phono3py's mesh samples poorly, gives 5% of the conductivity. In grains of 100 nm, whose walls scatter every phonon, it is 0.84 W/(m K), or 98% as much. That includes 0.53 W/(m K) of tunnelling, which was calculated again with the walls' scattering added to the modes' widths. Of the heat in those grains, tunnelling aside, half is carried below 51 cm⁻¹ and nine tenths below 159, and the lowest three branches carry 63%. With tunnelling, the conductivity within such a grain is 1.16 W/(m K) along a, 0.93 along b and 0.45 along c. Tunnelling isn't calculated again for the mean values without four-phonon scattering and with one isotope of each element, but is held at 0.53 W/(m K).", "By the fitted force constants, the lowest optical mode at Γ is 62 cm⁻¹, with 80% of its kinetic energy on Cu (66% on Cu2 and 14% on Cu1) and 12% on O; and the lowest mode of the waves that double the cell, at q = (0, 1/2, 0), is 22 cm⁻¹, moving the atoms mostly along c, with 53% of its kinetic energy on Cu (35% on Cu2 and 18% on Cu1), 26% on Ge and 21% on O. Under 40 cm⁻¹ the fit can be off by tens of cm⁻¹, and can hide a weak instability. A mode can be low because its atoms are heavy, so these shares needn't show which atom is held most loosely.", "At 600 K its phonons are strongly damped. Heat then also shifts their frequencies, which is left out, and can change the value by a third or more.", "A separate calculation of its harmonic spectrum, by frozen waves, found no imaginary mode at its own wavevectors.", "The remaining notes are on the crystal's structure and ground state.", "The magnetic order is undecided, since the lowest states are too close to rank with confidence."]}, "run_times": {"this_property": ["Drawing of randomly displaced supercells: 3 s on 4 vCPUs (AMD EPYC).", "r²SCAN single point, 90 runs (spin-polarised): from 41 s (48 atoms, 30 k-points) to 3.5 min (80 atoms, 48 k-points) on 16 vCPUs (AMD EPYC), summing to 2.2 h.", "phono3py and FourPhonon, phonon Boltzmann transport with three-phonon scattering and randomly sampled four-phonon processes, after a fit of force constants to given forces (16 atoms, 441 three-phonon q-points): 3.0 min on 16 vCPUs (AMD EPYC).", "Together these used 36 vCPU-hours."]}}